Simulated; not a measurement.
{"formula": "Pd9InAl2", "space_group": "P4/mmm", "property": "Bader charges", "method": {"name": "r²SCAN, with Bader's analysis of the density", "program": "our DFT code", "known_error": "In our tests on over 100 crystals, our DFT code's and VASP's mean charges of an element differed by 0.01 e in the median, and by about 0.3 e at most, in perchlorates, where our DFT code's match a calculation with all the electrons."}, "notes": ["Sites are numbered by element in the order of the structure's list, and are given only where an element's atoms differ by 0.05 e or more.", "A Bader charge is not an oxidation state: in a salt it's usually smaller, and in an alloy it also counts how the atoms share the space.", "Our own script averages the atoms' charges, and gives any maximum of the density on a bond between two like atoms of a non-metal or metalloid to those atoms.", "Electrons between the atoms, as in an electride, count as an atom's unless the density has a maximum there."], "values": {"mean_charges_e": {"Pd": -0.48, "In": 0.84, "Al": 1.76}, "charges_of_unlike_sites_e": {"Pd1": -0.33, "Pd2": -0.6, "Pd3": -0.5, "Pd4": -0.46}, "mean_basin_volumes_Å3": {"Pd": 16.8, "In": 14.6, "Al": 7.2}}, "structure": {"cell": {"a": 3.923, "c": 11.699}, "sites": [["Pd", "1a", 0, 0, 0], ["Pd", "2e", 0, 0.5, 0.5], ["Pd", "2g", 0, 0, 0.3387], ["Pd", "4i", 0, 0.5, 0.1772], ["In", "1c", 0.5, 0.5, 0], ["Al", "2h", 0.5, 0.5, 0.3367]], "relaxed_in": "r²SCAN", "starting_structure": "a calculated one from the Alexandria database"}, "ground_state": {"method": "r²SCAN", "program": "our DFT code", "energy_above_hull_meV_per_atom": 45, "magnetic_order": "none"}, "run_times": {"this_property": ["Our DFT code, r²SCAN single point with Bader charges (12 atoms, 486 k-points): 34 s on 4 vCPUs (AMD EPYC)."]}}